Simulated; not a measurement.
{"formula": "Ca4Ag", "space_group": "I-42d", "property": "electric field gradients and quadrupole couplings", "method": {"name": "r²SCAN", "program": "dft", "known_error": "In our tests on 74 crystals, 83 quadrupole couplings of various elements lay typically 10% from the measured ones, and within 25% four times in five, though small ones can be far off."}, "notes": ["The gradients are for atoms at rest. Vzz is the tensor's principal value of largest size. A coupling is the size of eQVzz/h, for the isotope's tabulated quadrupole moment Q (Stone, IAEA, INDC(NDS)-0833, 2021)."], "caution": "Some of these results are doubtful; see the notes after them.", "structure": {"cell": {"a": 9.598, "c": 8.16}, "sites": [["Ca", "16e", 0.0354, 0.1996, 0.3389], ["Ag", "4a", 0, 0, 0]], "relaxed_in": "r²SCAN", "starting_structure": "a calculated one from the Alexandria database"}, "values": {"sites": {"Ca": {"Vzz_1e21_V_per_m2": -1.72, "asymmetry": 0.47, "Vzz_axis": "at 21° to its shortest bond (to Ag)", "isotope": "43Ca", "quadrupole_coupling_size_MHz": 1.7, "highest_NQR_line_MHz": 0.355}, "Ag": {"Vzz_1e21_V_per_m2": -5.28, "asymmetry": 0.0}}}, "ground_state": {"method": "r²SCAN", "program": "dft", "energy_above_hull_meV_per_atom": 51, "magnetic_order": "none"}, "notes_on_the_results": {"notes": ["At Ag, a coarser mesh of k-points may change the gradient by up to a quarter, or by 0.04 × 10²¹ V/m² where it is small.", "The remaining notes are on the crystal's structure and ground state.", "Another structure of this formula, one from Alexandria in space group P-1, lies 9 meV per atom below the crystal."]}, "run_times": {"this_property": ["r²SCAN single point with electric field gradients, 2 runs (10 atoms): 9 s (8×8×8 k-mesh) and 15 s (1,008 k-points) on 16 vCPUs (AMD EPYC)."]}}